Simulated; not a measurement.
{"formula": "Li2MnS3", "space_group": "C2/m", "property": "magnetic ground state among collinear orders", "method": {"name": "r²SCAN", "program": "dft", "known_error": "On insulators without a U in our tests, it told rightly whether a magnet has a net moment or is an antiferromagnet in 124 of 135, missed measured ordered moments by 0.4 μB on average, and gave an order to 9 of 22 that really have none. Its competing phases and elements may have used any of our builds. Put on one zero, their energies agreed within 0.13 meV per atom in nine of ten, but about one magnetic run in fifty ended in another state."}, "notes": ["The moments are spins alone, and a site's is that within a sphere whose radius is about 0.4 of its atom's shortest bond."], "caution": "Some of these results are doubtful; see the notes after them.", "values": {"magnetic_order": "antiferromagnetic", "kind_of_order_is_decided_in_this_method": true, "net_moment_μB_per_formula_unit": 0.0, "site_moments_μB": {"Mn": [2.99, -2.99]}, "list_of_orders": [{"order": "spins opposed in all of the Mn–Mn pairs at 3.52 Å, half at 6.25 Å, all at 7.16 Å and none at 7.18 Å", "energy_meV_per_magnetic_atom": -2.3}, {"order": "the ground state's order (spins opposed in all of the Mn–Mn pairs at 3.52 Å, half at 6.25 Å, none at 7.16 Å and all at 7.18 Å)", "energy_meV_per_magnetic_atom": -2.2}, {"order": "spins opposed in none of the Mn–Mn pairs at 3.52 Å, all at 6.25 Å, all at 7.16 Å and all at 7.18 Å", "energy_meV_per_magnetic_atom": -1.6}, {"order": "parallel spins", "energy_meV_per_magnetic_atom": 0}]}, "structure": {"cell": {"a": 6.092, "b": 10.538, "c": 6.27, "beta": 109.09}, "sites": [["Li", "2a", 0, 0, 0], ["Li", "2d", 0, 0.5, 0.5], ["Li", "4g", 0, 0.3377, 0], ["Mn", "4h", 0, 0.1672, 0.5], ["S", "4i", 0.2129, 0, 0.7271], ["S", "8j", 0.2435, 0.1819, 0.277]], "relaxed_in": "r²SCAN", "starting_structure": "a calculated one, made by putting other elements into a structure from the Materials Project or the Crystallography Open Database and relaxing it with the learned potential PET-OMat"}, "ground_state": {"method": "r²SCAN", "program": "dft", "energy_above_hull_meV_per_atom": 7}, "notes_on_the_results": {"notes": ["By their coarse meshes of k-points, the list's energies can be several meV off.", "Spins are opposed in all of the Mn–Mn pairs at 3.51 Å. The spins form alternating (010) layers, 1.8 to 3.5 Å apart.", "This is the lowest state found from 13 collinear starts. The list's distances and energies, per Mn, are from rougher runs with fewer k-points, on the structure relaxed from parallel spins. With the two compared states relaxed and with the full k-points, this state lies 3.3 meV per Mn below parallel spins. The order that is lowest in the list has no final run to set against this one, so the pattern of the opposed spins is in doubt. The list leaves out further states, from +2.0 up.", "Without a U, the gap in r²SCAN of a compound with moments on an open d shell can be several times too narrow."]}}